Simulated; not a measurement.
{"formula": "Ba2AuGa", "space_group": "P2_1/m", "property": "Mössbauer parameters", "of": {"nucleus": "197Au"}, "method": {"name": "r²SCAN", "program": "dft", "known_error": "Those of linear gold(I) were 11 to 38% too small, and those of square-planar gold(III) up to 1.9 mm/s off, most of all where the measured one is near zero."}, "notes": ["Spin–orbit coupling is left out, which can move the gradients at and beside Au. In our tests it moved some heavy elements' by next to nothing, and Bi's in Bi₂Se₃ by over half.", "The line was fitted to shifts from −1.47 to +2.45 mm/s, so one outside that range may be further off."], "values": {"sites": {"Au": {"isomer_shift_mm_per_s": null, "quadrupole_splitting_mm_per_s": -4.42, "Vzz_1e21_V_per_m2": -41.5, "asymmetry": 0.16, "Vzz_axis": "along b"}}}, "structure": {"cell": {"a": 6.195, "b": 4.8, "c": 9.462, "beta": 102.16}, "sites": [["Ba", "2e", 0.2201, 0.25, 0.4224], ["Ba", "2e", 0.7207, 0.25, 0.9328], ["Au", "2e", 0.6721, 0.25, 0.2769], ["Ga", "2e", 0.1803, 0.25, 0.7703]], "relaxed_in": "r²SCAN", "starting_structure": "a calculated one from the Alexandria database"}, "ground_state": {"method": "r²SCAN", "program": "dft", "energy_above_hull_meV_per_atom": 43, "magnetic_order": "none"}, "notes_on_the_results": {"notes": ["The parameters are for atoms at rest. Velocities are for the γ ray of 77.3 keV. The splitting has the sign of eQVzz, for the ground level's tabulated quadrupole moment Q of +547 mb (Stone, IAEA, INDC(NDS)-0833, 2021).", "At Au the isomer shift comes out as +5.72 mm/s.", "By Löwdin's projections in the DFT code, Au's d orbitals hold 9.64 electrons, and dxy + dx²−y² − (dxz + dyz)/2 − dz² is +0.06, with z along the axis of Vzz. These counts move charge from anions to cations, so they compare only between sites with like neighbours, and to about 0.03 electron. A positive imbalance makes Vzz more positive, but uneven p orbitals, which aren't counted, often outweigh it.", "The isomer shift is against a source in Pt, from the density at the nucleus by a straight line that is fitted to the measured shifts of 12 sites. It misses those by nearly a fifth of their range, so the shift isn't given as a value."]}, "run_times": {"this_property": ["r²SCAN single point with electric field gradients (8 atoms, 1,430 k-points): 65 s on 16 vCPUs (Intel Xeon).", "r²SCAN single point with electric field gradients on a coarser k-mesh as a check (8 atoms, 700 k-points): 2.5 min on 4 vCPUs (Intel Xeon).", "r²SCAN single point (8 atoms, 324 k-points): 18 s on 16 vCPUs (Intel Xeon).", "Together these used 32 vCPU-minutes."]}}